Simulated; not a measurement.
{"formula": "V6FeGa", "space_group": "Pm-3", "property": "magnetocrystalline anisotropy and orbital moments", "method": {"name": "r²SCAN with spin–orbit coupling, by second variation with a local stand-in for r²SCAN's exchange–correlation kernel in the spins' response", "program": "dft", "known_error": "We haven't tested its orbital moments against measurements."}, "notes": ["Orbital moments are means over a site's atoms, within atomic spheres, in second variation, and positive where parallel to the atom's spin.", "The finest k-mesh has 432 points, with 68 empty bands and a smearing of 0.1 eV.", "The remaining notes are on the crystal's structure and ground state.", "r²SCAN puts the magnetic metals Cr, Fe and Co too low in energy beside many of their compounds, so one that has been made can seem unstable, most of all where that element is among its competing phases.", "r²SCAN can give a metal moments that are too large, or that the real one lacks, and can choose the wrong order."], "structure": {"cell": {"a": 4.699}, "sites": [["V", "6f", 0.2421, 0, 0.5], ["Fe", "1a", 0, 0, 0], ["Ga", "1b", 0.5, 0.5, 0.5]], "relaxed_in": "r²SCAN", "starting_structure": "a calculated one from the Open Quantum Materials Database"}, "values": {"anisotropy_constant_MJ_per_m3": null, "spin_magnetisation_T": 0.08, "orbital_moments_μB": {"spins along a": {"V": -0.008, "Fe": 0.032}}}, "ground_state": {"method": "r²SCAN", "program": "dft", "energy_above_hull_meV_per_atom": 20, "magnetic_order": "ferrimagnetic"}, "notes_on_the_results": {"notes": ["Spin–orbit coupling is added to the collinear state by second variation. In r²SCAN the spin moments within atomic spheres are V 0.30, Fe −1.78 μB.", "The crystal and its order are cubic, so to second order in the coupling no direction is favoured. The fourth-order constant that is left isn't calculated. In a metal it is usually some hundredths of a MJ/m³, but can be much more where an atom has a large orbital moment."]}, "run_times": {"this_property": ["r²SCAN single point with force-theorem magnetic anisotropy (8 atoms, 432 k-points, spin-polarised): 34 s on 4 vCPUs (AMD EPYC)."]}}